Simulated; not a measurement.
{"formula": "HfS2", "space_group": "P6_3/mmc", "property": "point defect", "of": {"defect": "Nb on Hf's site"}, "method": {"name": "HSE06 supercell at one k-point, with the atoms held where r²SCAN+rVV10 left them after a search in PBEsol, and corrected for its size", "program": "VASP 6.6.1, with our DFT code for the band gap and the permittivities, and pydefect 0.10.1 for the correction", "known_error": "Twenty donors' levels were 0.13 eV from measured ones on average, but the eight deeper than 0.1 eV were 0.3 off and the worst 1.2."}, "notes": ["Charges from +1 to −1 were calculated, in a supercell of 54 atoms whose images lie 10.9 Å apart. There, at one mean-value k-point, away from Γ, VASP relaxed ten defect structures with PBEsol, and then, with r²SCAN+rVV10, the best at each charge that the defect held. A relaxation stops, often at its first step in the second functional, once it is predicted to gain under 4 meV more in the first or 8 meV in the second, and that gain is counted. One that runs out of steps may have up to 50 meV left. The size correction (after Kumagai and Oba) uses a static permittivity of 4 to 32 by axis.", "Where Nb has a partly filled d or f shell, its levels are less sure, since its structures and spins come from semilocal functionals, and a hybrid too can misplace such a shell.", "Each charge's spin was chosen at a k-point that splits degenerate levels, and in PBEsol unless another came close there, so a higher one may be the true one. Only the nearest neighbours are listed, so longer bonds may be left out.", "The remaining notes are on the crystal's structure and ground state.", "The gap in r²SCAN+rVV10 is typically 20 to 30% too narrow, by our tests."], "caution": "The crystal's structure or ground state is in some doubt; see the notes after the results.", "values": {"host_band_gap_eV": 1.88, "stable_charges": [1, 0, -1], "transition_levels": [{"charges": "+1/0", "above_valence_band_eV": 0.94, "below_conduction_band_eV": 0.94}, {"charges": "0/-1", "above_valence_band_eV": 1.64, "below_conduction_band_eV": 0.24}]}, "structure": {"cell": {"a": 3.63, "c": 12.9}, "sites": [["Hf", "2a", 0, 0, 0], ["S", "4f", "1/3", "2/3", 0.1114]], "relaxed_in": "r²SCAN+rVV10", "starting_structure": "a calculated one from the Alexandria database"}, "ground_state": {"method": "r²SCAN+rVV10", "program": "our DFT code", "energy_above_hull_meV_per_atom": 26, "magnetic_order": "none"}, "notes_on_the_results": {"notes": ["VASP then ran HSE06 on three of the defect's structures and on the perfect cell, with the atoms held. Those are the states that were stable in r²SCAN or might become so, with any other spin that lay lowest in PBEsol but that neither of the two could hold, and the hybrid hasn't tested any other charge. The valence-band top is the perfect cell's highest level, moved by r²SCAN's step from its k-point to the true top, and the gap of 1.9 eV is HSE06's by our DFT code. These values leave out spin–orbit coupling, which narrows the ground state's gap by 0.03 eV.", "As the Fermi level rises through the gap, the defect's charge goes from +1 to 0, then −1. (+1/0) lies 0.94 eV above the valence-band top and 0.94 eV below the conduction-band bottom. (0/−1) lies 1.64 eV above the valence-band top and 0.24 eV below the conduction-band bottom.", "Counting from the valence-band top, the study from r²SCAN+rVV10's energies, in the same gap, has (+1/0) at 1.04 eV; (0/−1) at 1.55 eV.", "At a charge of +1, it has 6 S at 2.45 to 2.51 Å, where Hf had 6 S at 2.54 Å. At a charge of 0, with one unpaired electron and 84% of the atoms' spin on one Nb, it has 6 S at 2.49 to 2.55 Å, where Hf had 6 S at 2.54 Å. At a charge of −1, with two unpaired electrons and 80% of the atoms' spin on one Nb, it has 6 S at 2.53 to 2.58 Å, where Hf had 6 S at 2.54 Å.", "The remaining notes are on the crystal's structure and ground state.", "The crystal lies 26 meV per atom above another structure of this formula, in space group P-3m1."]}, "run_times": {"this_property": ["Our DFT code, r²SCAN single point, 2 runs (6 atoms): 3 s (98 k-points) and 3 s (300 k-points) on 4 vCPUs (AMD EPYC).", "Our DFT code, r²SCAN single point with band energies, 3 runs (6 atoms): from 4 s (98 k-points, bands at 35 k-points) to 8 s (192 k-points, bands at 4 k-points) on 4 vCPUs (AMD EPYC), summing to 17 s.", "Our DFT code, HSE06 single point with band energies (6 atoms, 192 k-points, bands at 1 k-point): 39 s on 16 vCPUs (AMD EPYC).", "Our DFT code, r²SCAN DFPT Γ-point phonons, permittivity and Born charges with their ground state (6 atoms, 192 k-points, 576-point k-mesh for the density and further k-points of its own for the field's response): 39 s on 16 vCPUs (AMD EPYC).", "pydefect, finite-size charge corrections, 12 runs: 2 to 3 s each on 4 vCPUs, summing to 32 s.", "Its runs, timed or not, include those on the perfect crystal, and the semilocal search for the defect's structures."]}}